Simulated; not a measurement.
{"property": "hyperfine couplings of a paramagnetic defect, as ESR and ENDOR would see them", "host": "monoclinic HfO₂", "formula": "HfO2", "defect": "Ca on a site of Hf next to Zr on a site of Hf", "symbol": "Ca_Hf–Zr_Hf", "charge": -1, "spin_S": "1/2", "method": "Every coupling is calculated by DFT, and not measured, in the plane-wave PAW program VASP 6.6.1 (a patched build), with the tensors as in Szász, Hornos, Marsman and Gali (Phys. Rev. B 88, 075202). Each is under its method's name: the screened hybrid HSE06; DD-PBE0, an unscreened hybrid with a share of 1/ε∞ = 0.22 of exact exchange (with ε∞ from r²SCAN in our DFT code); the meta-GGA r²SCAN; or the GGA PBEsol. With less exact exchange a trapped carrier tends to spread further. The cell has 144 sites, on r²SCAN's lattice from our DFT code, with the Γ point alone, a cutoff of 400 eV and the PAW files Ca_sv_GW, Hf_sv, O and Zr_sv_GW. The starting structure and the spin came from an earlier search over sites, shapes and spins, in r²SCAN and HSE06 in our DFT code. HSE06 relaxed it at that spin, aiming at forces under 0.05 eV/Å. Each method was then made self-consistent at that one structure and spin, from HSE06's orbitals. The contact term includes VASP's perturbative term for the core's polarisation at O, which VASP finds with a GGA's potential in every method. It leaves out the frozen core's polarisation at Ca, Hf and Zr. No quadrupole coupling is given for Hf, as the field gradient there depends too much on the PAW file or on spin–orbit coupling. The calculation is scalar-relativistic, with no spin–orbit coupling, and so has no g shift and no orbital term. It has no vibrations either. Nuclear spins, moments and abundances are from EasySpin's table, after Stone (IAEA INDC(NDS)-0658 and 0650).", "lab_check": "For nuclei other than transition-metal guests' own, the method passed its check against 73 measured couplings of 45 centres: HSE06's median error in a coupling's size was 7%, with 65 within 30%. DD-PBE0's was 7%, r²SCAN's 10% and PBEsol's 19%. HSE06's median error in 16 measured quadrupole couplings' sizes was 8%, and 58 of 71 centres had the point group of their source's model. Signs weren't checked, and many of the measured values were read from abstracts or from others' tables. Another 8 measured centres have no finished calculation.", "known_error": "In tests in HSE06 on a few centres, the largest coupling of the atom with the most spin changed by up to 7% in a cell twice as large (5 centres, in SiC, AlN, Si₃N₄ and HfO₂), by up to 3% with a higher cutoff and finer grids (9 centres), and by under 1% when relaxed further (10). In the first two of those tests, weaker couplings changed by up to 11% and 6%. All of those were at the Γ point. For five more centres in smaller cells of InGaZnO₄, In₂O₃ and ZnO, three of them at a mean-value point, the higher cutoff and finer grids changed none by over 4%. In narrower gaps the spin reaches further, and the errors are larger: for Se⁺ in Si, in PBEsol, 512 sites on a mesh changed the nearest Si's coupling by about 20%, and a weaker one by over a factor of two. Each PAW file was tested on a few small radicals or free ions, against all-electron X2C in PySCF in the same functional, with the coupling's operator by our own code. Each isotope below has VASP's error in a for the worst test with s-like spin, and for the worst with pure p or d spin, whose a comes from polarisation alone, where there was such a test. Those errors are percentages of the all-electron HSE06 value, and a positive one lies on the side away from zero. With p or d spin, much of r²SCAN's and PBEsol's difference from HSE06 in a is this error in the core's treatment, so b and the atoms' spins compare the functionals more fairly. The field gradients weren't tested in that way. Quadrupole couplings of B, Zn, Ga, Ge and In may be somewhat off. Searching 61 defects again, with three times the random moves, found a lower state at 7 of their 183 stable charges (4%).", "definitions": "Couplings are for H = S·A·I, with the state's whole spin S, and include the sign of the isotope's magnetic moment. The isotropic part a is the contact term. The axial part b is half of the dipolar principal value of largest size, so an axial tensor has a + 2b along its axis and a − b across it. At g = 2, 28.0 MHz splits a line by 1 mT. Vzz is the electric field gradient's principal value of largest size, and η is |Vxx − Vyy|/|Vzz|. In the methods other than HSE06, b and Vzz are from the principal values whose axes lie nearest to HSE06's. An atom's spin is the net spin, in electrons, of all the space that is nearer to it than to any other atom, so a vacancy's is shared among its neighbours. The parts by angular momentum are those within its PAW sphere, which misses much of a diffuse orbital and can take in some of a neighbour's. Places are in Å from the defect's middle. They and the axes are in the Cartesian frame of the primitive cell below. A small v is a vacancy.", "notes": ["In the search this charge was never the lowest, at any Fermi level in the gap, so it would be seen only out of equilibrium, as after light or irradiation.", "A small a of Zr is rough, and wasn't used in finding the point group. The couplings were calculated with VASP's fine grid doubled. "], "structure_in_HSE06": {"in_words": "One Ca lies on a 7-fold site of Hf, with 7 O at 2.20 to 2.39 Å. One Zr lies on a 7-fold site of Hf, with 7 O at 1.95 to 2.30 Å. Those two atoms are 3.93 Å apart.", "atoms_as_element_x_y_z_spin": ["Ca -1.43 -1.32 0.22 0.01", "Zr 1.43 1.32 -0.22 0.00", "O -0.23 0.35 -0.54 0.00", "O 0.30 2.88 0.50 0.00", "O 0.74 2.00 -2.16 0.00", "O 2.13 -0.13 1.24 0.00", "O 3.05 2.45 -1.21 0.00", "O -2.15 -2.85 -1.29 0.00", "O 2.56 -0.26 -1.42 0.00", "O -0.66 -0.61 2.27 0.01", "O 2.61 2.39 1.45 0.00", "O -3.10 -0.09 1.30 0.00", "O -2.61 -2.93 1.46 0.00", "O 0.67 -2.35 0.54 0.62", "O -2.64 -0.17 -1.49 0.00", "O 2.56 -2.80 1.41 0.35"]}, "spin_on_all_atoms_by_element": {"HSE06": {"Ca": 0.01, "Hf": -0.03, "O": 1.01, "Zr": 0.0}, "DD-PBE0": {"Ca": 0.01, "Hf": -0.02, "O": 1.01, "Zr": 0.0}, "r²SCAN": {"Ca": 0.01, "Hf": -0.02, "O": 1.01, "Zr": 0.0}, "PBEsol": {"Ca": 0.01, "Hf": -0.01, "O": 1.0, "Zr": 0.0}}, "isotopes": {"⁴³Ca": {"I": "7/2", "γ/2π_MHz/T": -2.869, "Q_barn": -0.0408, "natural_abundance_percent": 0.135, "tests_on_radicals": {"with s-like spin": {"all_electron_a_in_HSE06_MHz": -299, "VASP's_error_percent": {"HSE06": 2, "r²SCAN": 3, "PBEsol": 3}}, "VASP's_error_in_b_in_HSE06_percent": -3}}, "⁹¹Zr": {"I": "5/2", "γ/2π_MHz/T": -3.975, "Q_barn": -0.176, "natural_abundance_percent": 11.22, "tests_on_radicals": {"with pure d spin": {"all_electron_a_in_HSE06_MHz": 241, "VASP's_error_percent": {"HSE06": 16, "r²SCAN": 58}}, "with s-like spin": {"all_electron_a_in_HSE06_MHz": -255, "VASP's_error_percent": {"HSE06": -12, "r²SCAN": -9, "PBEsol": -10}}, "VASP's_error_in_b_in_HSE06_percent": 0}}, "¹⁷O": {"I": "5/2", "γ/2π_MHz/T": -5.774, "Q_barn": -0.0256, "natural_abundance_percent": 0.038, "tests_on_radicals": {"with s-like spin": {"all_electron_a_in_HSE06_MHz": -275, "VASP's_error_percent": {"HSE06": 3, "r²SCAN": 15, "PBEsol": 6}}, "with pure p spin": {"all_electron_a_in_HSE06_MHz": -58.8, "VASP's_error_percent": {"HSE06": 5, "r²SCAN": 69, "PBEsol": 19}}, "VASP's_error_in_b_in_HSE06_percent": 2}}, "¹⁷⁷Hf": {"I": "7/2", "γ/2π_MHz/T": 1.728, "Q_barn": 3.37, "natural_abundance_percent": 18.6, "tests_on_radicals": {"with pure d spin": "none", "with s-like spin": {"all_electron_a_in_HSE06_MHz": 511, "VASP's_error_percent": {"HSE06": 10, "r²SCAN": 10, "PBEsol": 12}}, "VASP's_error_in_b_in_HSE06_percent": -7}}}, "about_the_shells": "No symmetry was imposed on the runs. The approximate point group has those of the crystal's operations that keep the nearby atoms within 0.07 Å (0.2 Å in a flexible network, if its bonds match), and the main spins and their couplings within 15%, in HSE06 or on a mesh if one was run. Spins and tensors are averaged over it, since the supercell and its k-point often have less symmetry than the defect. Where they split like nuclei by more than that, the group found is too low. A shell is the nuclei of one element that lie about as far from the defect's middle and whose principal values match within about 5% of the largest, by symmetry or by chance. Its values are their mean, and its place, neighbours and axis are those of one of them. Only the defect's own atoms, those with the most spin and the most strongly coupled are given, and none that lies nearly as close to the defect's image in the next cell. The values are for one frozen structure, whose spin can be gathered on fewer atoms than ESR finds. A real centre that hops or tunnels between like distortions shows their average, and one on another of the host's sites may differ.", "approximate_point_group": "C1", "shells": [{"nucleus": "⁴³Ca", "count": 1, "role": "the defect's own", "place_Å": "-1.43 -1.32 0.22", "from_the_nearest_atom_with_the_most_spin_Å": 2.36, "neighbours": "7 O at 2.20 to 2.39 Å", "spin_on_each_atom": {"HSE06": 0.014, "DD-PBE0": 0.014, "r²SCAN": 0.014, "PBEsol": 0.014}, "spin_in_its_sphere_in_HSE06": {"s": 0.004, "p": 0.004, "d": 0.006}, "isotropic_a_MHz": {"HSE06": -9.33, "DD-PBE0": -9.19, "r²SCAN": -8.71, "PBEsol": -6.22}, "axial_b_MHz": {"HSE06": -2.45, "DD-PBE0": -2.45, "r²SCAN": -2.54, "PBEsol": -2.42}, "principal_values_in_HSE06_MHz": [-14.2, -6.89, -6.88], "axis_of_b_in_HSE06": "0.85 -0.52 0.08", "quadrupole_coupling_eQVzz/h_MHz": {"HSE06": -3.96, "DD-PBE0": -3.93, "r²SCAN": -3.83, "PBEsol": -3.51}, "η_in_HSE06": 0.62}, {"nucleus": "⁹¹Zr", "count": 1, "role": "the defect's own", "place_Å": "1.43 1.32 -0.22", "from_the_nearest_atom_with_the_most_spin_Å": 3.83, "neighbours": "7 O at 1.95 to 2.30 Å", "spin_on_each_atom": {"HSE06": 0.0, "DD-PBE0": 0.0, "r²SCAN": 0.0, "PBEsol": 0.0}, "isotropic_a_MHz": {"HSE06": 0.11, "DD-PBE0": 0.12, "r²SCAN": 0.21, "PBEsol": 0.22}, "axial_b_MHz": {"HSE06": -0.09, "DD-PBE0": -0.09, "r²SCAN": -0.09, "PBEsol": -0.07}, "principal_values_in_HSE06_MHz": [0.22, 0.19, -0.08], "axis_of_b_in_HSE06": "0.09 0.97 -0.24", "quadrupole_coupling_eQVzz/h_MHz": {"HSE06": -32.3, "DD-PBE0": -32.2, "r²SCAN": -31.8, "PBEsol": -31.8}, "η_in_HSE06": 0.98}, {"nucleus": "¹⁷O", "count": 1, "role": "the one with the most spin in HSE06", "place_Å": "0.67 -2.35 0.54", "neighbours": "2 Hf at 2.04 to 2.12 Å, 1 O at 2.13 Å and 1 Ca at 2.36 Å", "spin_on_each_atom": {"HSE06": 0.619, "DD-PBE0": 0.61, "r²SCAN": 0.577, "PBEsol": 0.508}, "spin_in_its_sphere_in_HSE06": {"s": 0.01, "p": 0.523}, "isotropic_a_MHz": {"HSE06": -45.3, "DD-PBE0": -42.5, "r²SCAN": -78.1, "PBEsol": -28.1}, "core's_part_of_a_in_HSE06_MHz": 84.4, "axial_b_MHz": {"HSE06": -98.3, "DD-PBE0": -97.0, "r²SCAN": -92.2, "PBEsol": -78.6}, "principal_values_in_HSE06_MHz": [-242, 53.9, 52.0], "axis_of_b_in_HSE06": "0.91 -0.15 0.39", "quadrupole_coupling_eQVzz/h_MHz": {"HSE06": -10.8, "DD-PBE0": -10.6, "r²SCAN": -9.76, "PBEsol": -8.1}, "η_in_HSE06": 0.27}, {"nucleus": "¹⁷O", "count": 1, "place_Å": "2.56 -2.80 1.41", "from_the_nearest_atom_with_the_most_spin_Å": 2.13, "neighbours": "1 O at 2.13 Å and 4 Hf at 2.21 to 2.34 Å", "spin_on_each_atom": {"HSE06": 0.348, "DD-PBE0": 0.351, "r²SCAN": 0.348, "PBEsol": 0.339}, "spin_in_its_sphere_in_HSE06": {"s": 0.011, "p": 0.299}, "isotropic_a_MHz": {"HSE06": -70.9, "DD-PBE0": -68.1, "r²SCAN": -84.4, "PBEsol": -50.2}, "core's_part_of_a_in_HSE06_MHz": 48.8, "axial_b_MHz": {"HSE06": -57.2, "DD-PBE0": -57.5, "r²SCAN": -57.0, "PBEsol": -53.3}, "principal_values_in_HSE06_MHz": [-185, -14.0, -13.3], "axis_of_b_in_HSE06": "0.90 -0.13 0.42", "quadrupole_coupling_eQVzz/h_MHz": {"HSE06": -5.59, "DD-PBE0": -5.64, "r²SCAN": -5.53, "PBEsol": -5.18}, "η_in_HSE06": 0.06}, {"nucleus": "¹⁷⁷Hf", "count": 1, "place_Å": "1.52 -3.99 -0.31", "from_the_nearest_atom_with_the_most_spin_Å": 2.04, "neighbours": "7 O at 2.03 to 2.34 Å", "spin_on_each_atom": {"HSE06": -0.016, "DD-PBE0": -0.015, "r²SCAN": -0.014, "PBEsol": -0.011}, "spin_in_its_sphere_in_HSE06": {"s": -0.001, "p": -0.001, "d": -0.015}, "isotropic_a_MHz": {"HSE06": -26.5, "DD-PBE0": -25.6, "r²SCAN": -23.1, "PBEsol": -18.0}, "axial_b_MHz": {"HSE06": -1.03, "DD-PBE0": -1.02, "r²SCAN": -0.98, "PBEsol": -0.91}, "principal_values_in_HSE06_MHz": [-28.6, -26.3, -24.6]}, {"nucleus": "¹⁷⁷Hf", "count": 1, "place_Å": "1.00 -1.64 2.51", "from_the_nearest_atom_with_the_most_spin_Å": 2.12, "neighbours": "7 O at 1.97 to 2.27 Å", "spin_on_each_atom": {"HSE06": -0.012, "DD-PBE0": -0.011, "r²SCAN": -0.011, "PBEsol": -0.008}, "spin_in_its_sphere_in_HSE06": {"s": -0.001, "d": -0.012}, "isotropic_a_MHz": {"HSE06": -23.0, "DD-PBE0": -22.1, "r²SCAN": -19.2, "PBEsol": -14.8}, "axial_b_MHz": {"HSE06": 1.71, "DD-PBE0": 1.74, "r²SCAN": 1.85, "PBEsol": 2.24}, "principal_values_in_HSE06_MHz": [-25.7, -23.6, -19.6], "axis_of_b_in_HSE06": "0.70 -0.12 0.71"}, {"nucleus": "¹⁷⁷Hf", "count": 1, "place_Å": "3.25 -4.32 2.85", "from_the_nearest_atom_with_the_most_spin_Å": 3.99, "neighbours": "7 O at 2.03 to 2.27 Å", "spin_on_each_atom": {"HSE06": 0.006, "DD-PBE0": 0.006, "r²SCAN": 0.006, "PBEsol": 0.007}, "spin_in_its_sphere_in_HSE06": {"p": 0.002, "d": 0.003}, "isotropic_a_MHz": {"HSE06": 8.28, "DD-PBE0": 8.25, "r²SCAN": 5.61, "PBEsol": 3.03}, "axial_b_MHz": {"HSE06": 3.38, "DD-PBE0": 3.48, "r²SCAN": 3.67, "PBEsol": 4.17}, "principal_values_in_HSE06_MHz": [15.0, 4.95, 4.84], "axis_of_b_in_HSE06": "0.09 -0.65 0.75"}, {"nucleus": "¹⁷⁷Hf", "count": 1, "place_Å": "3.66 -1.26 0.21", "from_the_nearest_atom_with_the_most_spin_Å": 3.2, "neighbours": "7 O at 2.04 to 2.24 Å", "spin_on_each_atom": {"HSE06": -0.003, "DD-PBE0": -0.003, "r²SCAN": -0.003, "PBEsol": -0.002}, "spin_in_its_sphere_in_HSE06": {"d": -0.002}, "isotropic_a_MHz": {"HSE06": -5.66, "DD-PBE0": -5.6, "r²SCAN": -6.32, "PBEsol": -5.95}, "axial_b_MHz": {"HSE06": -0.22, "DD-PBE0": -0.22, "r²SCAN": -0.26, "PBEsol": -0.2}, "principal_values_in_HSE06_MHz": [-6.1, -5.45, -5.42], "axis_of_b_in_HSE06": "0.56 0.67 -0.49"}], "agreement_between_methods": {"about": "Each is against HSE06. The overlap is 1 − Σ|s − s′|/Σ(|s| + |s′|) over all atoms, and is 1 where their spins are the same. The counts and the mean are over the shells above that have a principal value of 5 MHz or more in HSE06, and the mean is of the changes' sizes, in the principal value whose axis lies nearest to that of HSE06's largest. DD-PBE0 has nearly HSE06's share of exact exchange in this host, so their agreement is little test.", "DD-PBE0": {"overlap_of_the_atoms'_spins": 0.99, "shells_with_the_same_sign_of_a": "7 of 7", "same_strongest_shell": true, "mean_change_in_the_largest_principal_value_percent": 2}, "r²SCAN": {"overlap_of_the_atoms'_spins": 0.96, "shells_with_the_same_sign_of_a": "7 of 7", "same_strongest_shell": true, "mean_change_in_the_largest_principal_value_percent": 10}, "PBEsol": {"overlap_of_the_atoms'_spins": 0.89, "shells_with_the_same_sign_of_a": "7 of 7", "same_strongest_shell": true, "mean_change_in_the_largest_principal_value_percent": 22}}, "host_crystal": {"space_group": "P2_1/c", "primitive_cell_Å": ["5.1136 0.0000 -0.0068", "0.0000 5.1816 0.0000", "-0.8647 0.0000 5.2237"], "supercell_matrix": [[-1, 2, -1], [1, 2, 1], [2, -1, -1]], "nearest_image_Å": 12.4}, "run_times": ["a rough start in PBEsol or PBEsol+U, an HSE06 relaxation, and the couplings in HSE06 and then in the three other methods, in VASP (144 atoms): 11,964 s on 16 vCPUs (AMD EPYC)."]}